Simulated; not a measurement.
{"capacitor": "A film of polar (Pca2₁) Hf₀.₅Zr₀.₅O₂ (001), 8 cation planes thick, at the polar bulk's lattice, between Ti-ended TiN(111) electrodes, with Pt in place of the metal of the electrode's first plane at the top face", "model": "It's a periodic stack at 0 K, which starts as one domain with abrupt, coherent interfaces, though the search may move their outermost anions. One slab of the electrode joins the film's top to the next image's bottom, which shorts the capacitor. The cell's area is 79.2 Å², each plane has 6 of the film's cations, and the electrodes are strained onto it. The alloy is one ordered arrangement, with the same composition in every layer, so its gap can differ from a random alloy's. Unless a change is named, the film starts stoichiometric, with each face ending in half of a plane of O, one for each outermost cation. Polarisation is counted from the cubic fluorite's, with every O kept between its two planes of cations.", "method": "Plane-wave PAW DFT in VASP 6.6.1 at 520 eV, with 2 irreducible k-points, Gaussian smearing of 0.15 eV and no spin. For each face the learned potential PET-MAD proposed structures, from a basin-hopping search of the registry and the outermost atoms' places, at one orientation of the electrode. Where it found several low ones, they were ranked by three DFT steps each, in a film of 6 cation planes whose middle was held as in the bulk. The whole stack's atoms and its third cell vector were then relaxed in r²SCAN+rVV10, with PET-MAD proposing the steps. Every other method is a single point on that structure. A barrier is the distance from the Fermi level to the film's band edge, extrapolated to its outermost cations along the straight line of the electrostatic potential at its middle's atoms, whose slope is the field. In a polar (001) fluorite that line is fitted with a tail from each face, which falls to 31% a plane, so its field is the one that the middle would have without the faces' distortions. r²SCAN+rVV10's edges are those of a crystal that repeats the film's middle, on a Γ-centred mesh and without spin–orbit coupling. Each other method's edges are those, moved by its difference from r²SCAN+rVV10 in the bulk. r²SCAN+rVV10, PBEsol, LDA and RPBE, whose gaps are too small, are each self-consistent in the whole stack, as is TASK, whose gap is wider. The values with HSE06's edges keep r²SCAN+rVV10's potential and Fermi level in the stack. The polarisation is the Berry phase of the crystal that repeats the middle, and the displacement field adds the electrons' response to the film's field, by PBEsol's optical permittivity. A layer's offset is null where it lacks a fifth or more of the bulk's anions. A contact is a pair within 1.2 times the sum of its covalent radii, and isn't a bond where anions lie between two metals.", "known_errors": "These ideal interfaces miss our marks against measured ones, which are rough, oxidised and full of defects. Our 52 barriers with HSE06's edges are a mean of 0.6 eV (28%) off, counting three that we couldn't calculate as wholly wrong, and their changes between electrodes 0.47 eV (94%), with 71% of signs right. In GaN the Fermi level always came out too near the valence band, by up to 1.2 eV. In our own tests, HSE06 in the whole stack differed from its edges alone by a mean of 0.15 eV, and by up to 0.7 (25%). An electrode twice as thick moved two stacks' barriers by up to 0.07 eV (3%), and Quantum ESPRESSO matched VASP's PBEsol barriers to a mean of 0.01 eV (under 1%). The barriers' changes on switching also miss our mark. Eight are a mean of 0.7 eV (130%) from measured ones, which is worse than guessing no change. SrRuO₃'s screening length on BaTiO₃ is 2.1 and 3.4 times two measured ones. An electrode twice as thick moved two stacks' changes by 0.05 eV (14 and 10%). The four built-in voltages that we checked against measurements were a mean of 1.3 V (about 190%) off, and two had the wrong sign. These energies have no measured values to be checked against. Faces of nearly the same energy can have very different barriers, and the search can miss a lower one. Between HfO₂, Hf₀.₅Zr₀.₅O₂ and ZrO₂ on one electrode, beyond the usual shift between those films, 30% of the barriers differed by over 0.25 eV (14% of their mean), and the worst by 2.5 eV, which can reverse the change on switching. So such a difference may come from the face that was found, and not from the film or electrode.", "numerical_checks": {"polarised_upwards": "The relaxation took 6 DFT points, and left a largest force of 0.017 eV/Å. With the faces' tails fitted, r²SCAN+rVV10's voltage across the film, as the top's barrier less the bottom's, is 1.70 V, where a plain line gives 1.37. A single point with spin ended with moments of up to 0.30 µB, on Ti, and an energy 0.090 eV a cell lower. A finer k-mesh moves PBEsol's barriers by up to 0.008 eV (0.2% of its gap), and the voltage across the film from 1.572 to 1.568 V (by 0%). Spin moves r²SCAN+rVV10's barriers by up to 0.022 eV (0.5% of its gap), and the voltage across the film from 1.704 to 1.723 V (by 1%).", "polarised_downwards": "The relaxation took 10 DFT points, and left a largest force of 0.026 eV/Å. With the faces' tails fitted, r²SCAN+rVV10's voltage across the film, as the top's barrier less the bottom's, is 2.05 V, where a plain line gives 1.95. A single point with spin ended with moments of up to 0.29 µB, on Ti, and an energy 0.108 eV a cell lower. A finer k-mesh moves PBEsol's barriers by up to 0.005 eV (0.1% of its gap), and the voltage across the film from 1.867 to 1.858 V (by 0%). Spin moves r²SCAN+rVV10's barriers by up to 0.012 eV (0.3% of its gap), and the voltage across the film from 2.052 to 2.050 V (by 0%)."}, "the_film's_bulk": {"lattice": "stress-free", "atoms_in_its_cell": 12, "that_cell's_r²SCAN+rVV10_edges_A": [5.245, 5.035, 5.057], "angles_deg": [90.0, 90.0, 90.0], "gaps_eV": {"r²SCAN+rVV10": 4.59, "PBEsol": 4.03, "LDA": 3.97, "RPBE": 4.14, "TASK": 5.33, "HSE06": 5.75}, "the_polar_phase's_r²SCAN+rVV10_polarisation_across_the_film_uC_per_cm2": 54.7, "its_PBEsol_optical_permittivity": 5.22}, "the_electrodes": {"crystal": "rock-salt TiN", "face": "Ti-ended TiN(111)", "r²SCAN+rVV10_bulk_a_b_c_A": [4.222, 4.222, 4.222], "principal_strains_to_fit_the_film_percent": [1.4, 1.2], "atomic_planes": 7, "atoms_in_its_first_plane": {"Ti": 10}}, "on_switching": {"about": "Each polarity has its own lowest interfaces, so these include any change in their bonding or registry, which a real electrode may not follow. The effective screening length is ε₀ times the barrier's change over the displacement field's, and is negative where that bonding outweighs the imperfect screening.", "the_bottom_electrode": {"electron_barrier_with_the_polarisation_pointing_away_less_towards_it_eV": {"r²SCAN+rVV10": 0.57, "PBEsol": 0.5, "LDA": 0.49, "RPBE": 0.52, "TASK": 0.66, "the_methods_agree_in_sign": "yes", "PBEsol_on_a_finer_k-mesh": 0.49, "r²SCAN+rVV10_with_spin": 0.58}, "r²SCAN+rVV10_effective_screening_length_A": 0.052}, "the_top_electrode": {"electron_barrier_with_the_polarisation_pointing_away_less_towards_it_eV": {"r²SCAN+rVV10": -0.22, "PBEsol": -0.2, "LDA": -0.18, "RPBE": -0.21, "TASK": -0.28, "the_methods_agree_in_sign": "yes", "PBEsol_on_a_finer_k-mesh": -0.2, "r²SCAN+rVV10_with_spin": -0.25}, "r²SCAN+rVV10_effective_screening_length_A": -0.02}, "built-in_voltage_as_the_top's_electron_barrier_less_the_bottom's_interpolated_to_no_displacement_field_V": {"r²SCAN+rVV10": 1.97, "PBEsol": 1.79, "LDA": 1.78, "RPBE": 1.81, "TASK": 2.17, "the_methods_agree_in_sign": "yes"}, "mean_of_the_two_electron_barriers_upwards_less_downwards_eV": {"r²SCAN+rVV10": 0.39, "PBEsol": 0.35, "LDA": 0.34, "RPBE": 0.36, "TASK": 0.47, "the_methods_agree_in_sign": "yes"}, "energy_polarised_upwards_less_downwards_J_per_m2": {"r²SCAN+rVV10": -2.23, "PBEsol": -2.0, "LDA": -2.05, "RPBE": -1.72, "the_methods_agree_in_sign": "yes", "PBEsol_on_a_finer_k-mesh": -2.0, "r²SCAN+rVV10_with_spin": -2.22}, "r²SCAN+rVV10_voltage_on_the_top_electrode_that_would_make_both_equally_stable_to_first_order_V": 2.29}, "what_the_change_does": {"about": "These are against the same capacitor with no change. The changed face was searched afresh, so they include any change in its reconstruction or registry, which can outweigh a small change's own effect.", "without_the_change": "It stays polar, with 90% of the bulk's polarisation across its middle, though at a face it became distorted.", "polarised_upwards": {"outcome": "It stays polar, with 126% of the bulk's polarisation across its middle.", "shift_of_the_top's_electron_barrier_eV": {"r²SCAN+rVV10": 2.45, "PBEsol": 2.19, "LDA": 2.15, "RPBE": 2.25, "TASK": 2.79, "the_methods_agree_in_sign": "yes"}}, "polarised_downwards": {"outcome": "It stays polar, with 54% of the bulk's polarisation across its middle, though at a face it became distorted.", "shift_of_the_top's_electron_barrier_eV": {"r²SCAN+rVV10": 1.69, "PBEsol": 1.52, "LDA": 1.51, "RPBE": 1.54, "TASK": 1.88, "the_methods_agree_in_sign": "yes"}}}, "polarised_upwards": {"outcome": "It stays polar, with 126% of the bulk's polarisation across its middle.", "between_the_outermost_cation_planes_A": 17.49, "barriers_at_the_bottom_and_top_eV": {"HSE06's edges on r²SCAN+rVV10's line-up": {"for_electrons": [1.55, 3.26], "for_holes": [4.26, 2.55]}, "r²SCAN+rVV10": {"for_electrons": [1.13, 2.84], "for_holes": [3.52, 1.82]}, "PBEsol": {"for_electrons": [0.93, 2.5], "for_holes": [3.15, 1.58]}, "LDA": {"for_electrons": [0.9, 2.45], "for_holes": [3.13, 1.58]}, "RPBE": {"for_electrons": [0.99, 2.57], "for_holes": [3.21, 1.63]}, "TASK": {"for_electrons": [1.41, 3.3], "for_holes": [3.97, 2.08]}, "PBEsol_on_a_finer_k-mesh": {"for_electrons": [0.93, 2.5], "for_holes": [3.16, 1.59]}, "r²SCAN+rVV10_with_spin": {"for_electrons": [1.13, 2.86], "for_holes": [3.52, 1.79]}}, "upward_field_in_the_film_MV_per_cm": {"r²SCAN+rVV10": 9.7, "PBEsol": 9.0, "LDA": 8.9, "RPBE": 9.0, "TASK": 10.8}, "r²SCAN+rVV10_in_the_middle": {"upward_polarisation_of_its_structure_at_no_field_uC_per_cm2": 69.0, "upward_displacement_field_uC_per_cm2": 73.5, "strain_across_the_film_percent": -0.6}, "r²SCAN+rVV10_cation_planes_from_the_bottom": {"height_A": [0.0, 2.49, 5.01, 7.53, 10.05, 12.56, 15.04, 17.49], "cations'_offset_above_their_layer's_anions_A": [null, 0.34, 0.35, 0.36, 0.36, 0.37, 0.38, null], "that_offset_in_the_bulk_A": [0.29, 0.29, 0.29, 0.29, 0.29, 0.29, 0.29, 0.29], "states_at_the_Fermi_level_per_eV_and_cation": [0.19, 0.0069, 0.00058, 4.8e-05, 8.3e-06, 7.1e-05, 0.00092, 0.018], "cations'_mean_Bader_charge_e": [2.26, 2.66, 2.66, 2.67, 2.67, 2.67, 2.67, 2.46]}, "r²SCAN+rVV10_interfaces": {"bottom": {"outermost_cations_to_the_electrode's_first_plane_A": 2.82, "that_plane's_buckling_A": 0.15, "outermost_non-metals'_heights_beyond_those_cations_A": {"O": [1.45, 1.49, 1.54, 1.59, 1.72, 1.73]}, "contacts_from_the_film_to_the_electrode": [{"pair": "O–Ti", "per_nm2": 22.7, "shortest_and_mean_A": [2.06, 2.15]}, {"pair": "Zr–Ti", "per_nm2": 12.6, "shortest_and_mean_A": [2.97, 3.45]}, {"pair": "Hf–Ti", "per_nm2": 13.9, "shortest_and_mean_A": [2.99, 3.5]}], "Bader_charge_of_the_electrode's_nearer_half_e_per_nm2": 7.1, "outermost_non-metals'_mean_Bader_charges_e": {"O": -1.4}, "search": "PET-MAD relaxed 192 structures, and DFT tried 4. In J/m² over the chosen one they had 0.05, 0.00, 0.08, 0.08 in r²SCAN+rVV10, roughly, and -0.01, 0.00, 0.02, 0.09 on PET-MAD."}, "top": {"outermost_cations_to_the_electrode's_first_plane_A": 2.23, "that_plane's_buckling_A": 0.17, "outermost_non-metals'_heights_beyond_those_cations_A": {"O": [0.15, 0.16, 0.16, 0.18, 0.29, 0.3]}, "contacts_from_the_film_to_the_electrode": [{"pair": "O–Pt", "per_nm2": 7.6, "shortest_and_mean_A": [2.08, 2.09]}, {"pair": "Zr–Pt", "per_nm2": 13.9, "shortest_and_mean_A": [2.7, 3.0]}, {"pair": "Hf–Pt", "per_nm2": 12.6, "shortest_and_mean_A": [2.7, 2.93]}], "Bader_charge_of_the_electrode's_nearer_half_e_per_nm2": -3.48, "outermost_non-metals'_mean_Bader_charges_e": {"O": -1.18}, "search": "PET-MAD relaxed 192 structures, and DFT tried 4. In J/m² over the chosen one they had 0.00, 0.08, 0.32, 0.32 in r²SCAN+rVV10, roughly, and 0.00, 0.14, 0.22, 0.23 on PET-MAD."}}, "r²SCAN+rVV10_structure": {"formula": "O96Hf24Zr24Pt10N30Ti30", "cell_A": [[5.245, 0.0, 0.0], [0.005, 15.105, 0.0], [0.354, 6.676, 30.328]], "only_these_atoms_are_printed": "those from 0.7 Å inside the outermost cations' planes to 3.7 Å outside", "atoms_x_y_z_A": "Ti 3.37 11.90 -2.91; Ti 0.80 10.39 -2.89; Ti 0.74 13.44 -2.87; Ti 0.76 4.41 -2.82; Ti 3.32 8.93 -2.81; Ti 3.41 2.81 -2.81; Ti 3.28 14.93 -2.81; Ti 0.67 1.33 -2.80; Ti 0.75 7.40 -2.76; Ti 3.37 5.88 -2.75; O 4.31 10.46 -1.73; O 1.69 11.95 -1.72; O 4.23 1.23 -1.59; O 1.43 14.86 -1.54; O 4.10 13.49 -1.49; O 1.44 9.00 -1.45; Hf 5.08 15.00 -0.06; Zr 2.49 7.57 -0.03; Hf 5.15 4.97 -0.01; Zr 2.52 2.46 0.00; Hf 5.19 9.95 0.05; Zr 2.55 12.59 0.06; O 3.43 5.89 0.57; O 0.78 1.52 0.65; O 0.80 6.62 0.66; Hf 0.33 2.58 17.46; Hf 0.19 12.60 17.46; Zr 2.79 4.93 17.47; Zr 2.94 14.91 17.51; Hf 0.17 7.64 17.52; Zr 2.78 9.92 17.55; O 2.04 6.76 17.65; O 4.69 5.73 17.65; O 2.10 11.87 17.66; O 4.67 10.78 17.67; O 4.72 0.81 17.79; O 2.12 1.63 17.80; Pt 1.42 3.79 19.65; Pt 4.17 13.74 19.66; Pt 4.00 8.41 19.69; Pt 4.60 5.43 19.70; Pt 2.01 12.20 19.71; Pt 1.37 9.12 19.71; Pt 2.03 6.54 19.73; Pt 4.67 11.00 19.75; Pt 4.72 1.32 19.81; Pt 2.10 1.13 19.82"}}, "polarised_downwards": {"outcome": "It stays polar, with 54% of the bulk's polarisation across its middle, though at a face it became distorted.", "between_the_outermost_cation_planes_A": 17.57, "barriers_at_the_bottom_and_top_eV": {"HSE06's edges on r²SCAN+rVV10's line-up": {"for_electrons": [0.99, 3.04], "for_holes": [4.75, 2.7]}, "r²SCAN+rVV10": {"for_electrons": [0.56, 2.62], "for_holes": [4.01, 1.96]}, "PBEsol": {"for_electrons": [0.44, 2.3], "for_holes": [3.57, 1.7]}, "LDA": {"for_electrons": [0.41, 2.27], "for_holes": [3.55, 1.69]}, "RPBE": {"for_electrons": [0.48, 2.36], "for_holes": [3.65, 1.76]}, "TASK": {"for_electrons": [0.76, 3.02], "for_holes": [4.55, 2.29]}, "PBEsol_on_a_finer_k-mesh": {"for_electrons": [0.44, 2.3], "for_holes": [3.57, 1.71]}, "r²SCAN+rVV10_with_spin": {"for_electrons": [0.55, 2.6], "for_holes": [4.02, 1.97]}}, "upward_field_in_the_film_MV_per_cm": {"r²SCAN+rVV10": 11.7, "PBEsol": 10.6, "LDA": 10.6, "RPBE": 10.7, "TASK": 12.9}, "r²SCAN+rVV10_in_the_middle": {"upward_polarisation_of_its_structure_at_no_field_uC_per_cm2": -29.4, "upward_displacement_field_uC_per_cm2": -24.0, "strain_across_the_film_percent": 0.7}, "r²SCAN+rVV10_cation_planes_from_the_bottom": {"height_A": [0.0, 2.32, 4.84, 7.39, 9.94, 12.48, 15.08, 17.57], "cations'_offset_above_their_layer's_anions_A": [null, -0.1, -0.17, -0.17, -0.17, -0.17, -0.12, null], "that_offset_in_the_bulk_A": [-0.29, -0.29, -0.29, -0.29, -0.29, -0.29, -0.29, -0.29], "states_at_the_Fermi_level_per_eV_and_cation": [0.3, 0.03, 0.005, 0.00023, 2.2e-05, 9.9e-05, 0.0011, 0.017], "nearest_phase_of_each_pair_of_neighbouring_layers": ["distorted", "polar downwards, but distorted", "polar downwards", "polar downwards", "polar downwards", "polar downwards, but distorted", "polar downwards, but distorted"], "cations'_mean_Bader_charge_e": [2.03, 2.55, 2.65, 2.67, 2.67, 2.67, 2.67, 2.6]}, "r²SCAN+rVV10_interfaces": {"bottom": {"outermost_cations_to_the_electrode's_first_plane_A": 2.67, "that_plane's_buckling_A": 0.17, "outermost_non-metals'_heights_beyond_those_cations_A": {"O": [1.29, 1.3, 1.33, 1.34, 1.51, 1.59]}, "contacts_from_the_film_to_the_electrode": [{"pair": "O–Ti", "per_nm2": 22.7, "shortest_and_mean_A": [2.08, 2.17]}, {"pair": "Hf–Ti", "per_nm2": 11.4, "shortest_and_mean_A": [2.88, 3.22]}, {"pair": "Zr–Ti", "per_nm2": 13.9, "shortest_and_mean_A": [2.93, 3.4]}], "the_film_is_reconstructed_here": "Its atoms under the outermost cations lie up to 0.9 Å from the bulk's sites.", "Bader_charge_of_the_electrode's_nearer_half_e_per_nm2": 7.0, "outermost_non-metals'_mean_Bader_charges_e": {"O": -1.42}, "search": "PET-MAD relaxed 192 structures, and DFT tried 4. In J/m² over the chosen one they had 0.00, 0.08, 0.08, 0.11 in r²SCAN+rVV10, roughly, and 0.00, 0.01, 0.04, 0.08 on PET-MAD."}, "top": {"outermost_cations_to_the_electrode's_first_plane_A": 2.96, "that_plane's_buckling_A": 0.74, "outermost_non-metals'_heights_beyond_those_cations_A": {"O": [0.97, 1.08, 1.09, 1.11, 1.12, 1.13]}, "contacts_from_the_film_to_the_electrode": [{"pair": "O–Pt", "per_nm2": 7.6, "shortest_and_mean_A": [2.0, 2.02]}, {"pair": "Hf–Pt", "per_nm2": 11.4, "shortest_and_mean_A": [2.74, 3.46]}, {"pair": "Zr–Pt", "per_nm2": 10.1, "shortest_and_mean_A": [2.75, 3.42]}], "the_film_is_reconstructed_here": "Its atoms under the outermost cations lie up to 0.9 Å from the bulk's sites.", "Bader_charge_of_the_electrode's_nearer_half_e_per_nm2": -0.66, "outermost_non-metals'_mean_Bader_charges_e": {"O": -1.18}, "search": "PET-MAD relaxed 192 structures, and DFT tried 4. In J/m² over the chosen one they had 0.00, 0.07, 0.01, 0.07 in r²SCAN+rVV10, roughly, and 0.00, 0.04, 0.06, 0.09 on PET-MAD."}}, "r²SCAN+rVV10_structure": {"formula": "O96Hf24Zr24Ti30N30Pt10", "cell_A": [[5.245, 0.0, 0.0], [0.005, 15.105, 0.0], [2.152, 1.882, 30.992]], "only_these_atoms_are_printed": "those from 0.7 Å inside the outermost cations' planes to 3.7 Å outside", "atoms_x_y_z_A": "Ti 3.81 0.03 -2.76; Ti 1.18 1.54 -2.74; Ti 3.73 3.05 -2.70; Ti 1.17 13.61 -2.69; Ti 3.84 6.00 -2.68; Ti 1.20 7.59 -2.67; Ti 1.10 4.56 -2.66; Ti 3.67 12.11 -2.61; Ti 3.79 9.05 -2.61; Ti 1.15 10.61 -2.59; O 2.05 0.04 -1.59; O 4.65 1.55 -1.51; O 4.54 13.78 -1.34; O 1.95 3.12 -1.33; O 4.60 4.38 -1.30; O 1.94 12.11 -1.29; Zr 2.82 4.99 -0.13; Hf 0.27 2.75 -0.04; Hf 0.22 12.46 -0.01; Zr 2.79 10.10 -0.01; Hf 0.16 7.69 0.01; Zr 3.11 15.02 0.18; O 1.72 4.05 16.94; Hf 0.18 0.30 17.42; Zr 2.72 12.54 17.47; Hf 0.04 5.04 17.48; Zr 2.54 7.52 17.63; Hf 0.02 10.39 17.70; Zr 2.91 2.45 17.72; O 0.99 6.49 18.54; O 4.15 3.86 18.65; O 1.43 1.46 18.66; O 4.16 11.79 18.68; O 1.51 11.50 18.69; O 4.06 1.00 18.70; Pt 5.06 8.99 20.04; Pt 3.57 6.88 20.09; Pt 1.03 6.49 20.53; Pt 2.38 9.21 20.59; Pt 4.25 4.36 20.60; Pt 1.51 0.92 20.63; Pt 4.11 1.45 20.66; Pt 4.18 11.40 20.66; Pt 1.58 11.93 20.67; Pt 4.99 13.94 20.78"}}, "notes_on_the_results": {"doubts": ["With the film polarised upwards, the top electrode's plane 1, counted from the film, rearranged, with atoms 0.5 Å (rms) from its crystal's sites.", "With the film polarised downwards, the top electrode's plane 1, counted from the film, rearranged, with atoms 1.2 Å (rms) from its crystal's sites."]}, "run_times": ["r²SCAN+rVV10 relaxation of the film's bulk crystal in VASP (12 atoms): 974 s on 32 vCPUs (AMD EPYC).", "r²SCAN+rVV10, PBEsol, LDA, RPBE, TASK band edges of the film's bulk crystal in VASP (12 atoms): 110 s on 32 vCPUs (AMD EPYC).", "HSE06 band edges of the film's bulk crystal in VASP (12 atoms): 2,856 s on 32 vCPUs (AMD EPYC).", "r²SCAN+rVV10 Berry phases and PBEsol optical permittivity of the film's bulk crystal in VASP (12 atoms): 1,084 s on 32 vCPUs (AMD EPYC).", "r²SCAN+rVV10 relaxation of an electrode's bulk crystal in VASP (8 atoms): 752 s on 16 vCPUs (AMD EPYC).", "search for an interface's structure with the learned potential PET-MAD, 4 runs (142 atoms): 795 to 956 s each on 32 vCPUs (AMD EPYC, Intel Xeon).", "first relaxation of a capacitor with the learned potential PET-MAD, 18 runs (178 to 214 atoms): 18 to 47 s each on 8 vCPUs (AMD EPYC, Intel Xeon).", "r²SCAN+rVV10 relaxation of a capacitor in VASP, with steps from PET-MAD, 20 runs (178 to 214 atoms): 2,426 to 12,598 s each on 32 vCPUs (AMD EPYC, Intel Xeon).", "r²SCAN+rVV10 single point of a capacitor in VASP, with Bader charges by critic2, 3 runs (214 atoms): 1,734 to 2,504 s each on 32 vCPUs (AMD EPYC, Intel Xeon).", "PBEsol, LDA, RPBE single points of a capacitor in VASP, 3 runs (214 atoms): 2,809 to 3,755 s each on 32 vCPUs (AMD EPYC, Intel Xeon).", "PBEsol single point of a capacitor in VASP, 3 runs (214 atoms): 1,911 to 3,536 s each on 32 vCPUs (AMD EPYC).", "r²SCAN+rVV10 single point of a capacitor with spin in VASP, 3 runs (214 atoms): 5,145 to 6,328 s each on 32 vCPUs (AMD EPYC, Intel Xeon).", "TASK single point of a capacitor in VASP, 3 runs (214 atoms): 1,749 to 2,340 s each on 32 vCPUs (AMD EPYC, Intel Xeon).", "r²SCAN+rVV10 band edges and Berry phase of a crystal that repeats the film's middle in VASP, 3 runs (12 atoms): 80 to 103 s each on 32 vCPUs (AMD EPYC, Intel Xeon)."]}